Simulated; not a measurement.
{"formula": "SrRhCu2Ga4", "space_group": "R-3m", "property": "Bader charges", "method": {"name": "r²SCAN, with Bader's analysis of the density", "program": "our DFT code", "known_error": "In our tests on over 100 crystals, our DFT code's and VASP's mean charges of an element differed by 0.01 e in the median, and by about 0.3 e at most, in perchlorates, where our DFT code's match a calculation with all the electrons."}, "notes": ["Sites are numbered by element in the order of the structure's list, and are given only where an element's atoms differ by 0.05 e or more.", "A Bader charge is not an oxidation state: in a salt it's usually smaller, and in an alloy it also counts how the atoms share the space.", "Our own script averages the atoms' charges, and gives any maximum of the density on a bond between two like atoms of a non-metal or metalloid to those atoms.", "Electrons between the atoms, as in an electride, count as an atom's unless the density has a maximum there."], "structure": {"cell": {"a": 4.147, "c": 28.623}, "sites": [["Sr", "3a", 0, 0, 0], ["Rh", "3b", 0, 0, 0.5], ["Cu", "6c", 0, 0, 0.2274], ["Ga", "6c", 0, 0, 0.132], ["Ga", "6c", 0, 0, 0.4084]], "relaxed_in": "r²SCAN", "starting_structure": "a calculated one from the Alexandria database"}, "values": {"mean_charges_e": {"Sr": 1.37, "Rh": -0.8, "Cu": -0.27, "Ga": -0.01}, "charges_of_unlike_sites_e": {"Ga1": 0.34, "Ga2": -0.35}, "mean_basin_volumes_Å3": {"Sr": 20.6, "Rh": 17.1, "Cu": 15.3, "Ga": 18.4}}, "ground_state": {"method": "r²SCAN", "program": "our DFT code", "energy_above_hull_meV_per_atom": 83, "magnetic_order": "none"}, "run_times": {"this_property": ["Our DFT code, r²SCAN single point with Bader charges (8 atoms, 722 k-points): 51 s on 4 vCPUs (Intel Xeon)."]}}